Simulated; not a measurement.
{"title": "On fluorinated α-Al₂O₃(0001), with 10.2 F per nm², one Al atom takes 1 SCH₃ in exchange for the surface's halide", "sort": "ligand exchange", "process": "A model of a step in thermal atomic layer etching. Materials and reagents are varied systematically, so this pair needn't be a known or workable etch.", "surface": "fluorinated α-Al₂O₃(0001), with 10.2 F per nm². The reacting atom is one of the top Al atoms, chosen for its bonds to F. As prepared it has 2 O and 2 F as neighbours, of which 1 F is terminal. But the starting surface here is a rebuilt form that a search found, 0.97 eV below the prepared one in r²SCAN+rVV10, in which the Al atom has moved 5.5 Å and has 3 F and 3 O as neighbours.", "notation": "Each energy is that of its equation's right side less the left, so it's negative where energy is released. What isn't in square brackets is a gas.", "series": [{"series": "On fluorides and fluorinated surfaces, a metal atom takes 1 SCH₃ in exchange for the surface's halide", "what_changes": "the surface", "here": "fluorinated α-Al₂O₃(0001), with 10.2 F per nm²"}, {"series": "On fluorinated α-Al₂O₃(0001), with 10.2 F per nm², one Al atom takes 1 of an anionic ligand in exchange for the surface's halide", "what_changes": "the ligand", "here": "SCH₃"}, {"series": "On fluorinated α-Al₂O₃(0001), with 10.2 F per nm², one Al atom takes one SCH₃ after another", "what_changes": "their number", "here": 1}], "method": {"slab": "The slab was cut from the bulk crystal, with 4 Al–O₃–Al layers, of which the lowest is held. Some of the top layer's O were each exchanged for two F, at places that were sought with the learned potential PET-MAD and ranked in r²SCAN+rVV10. Its back has the same ending, which is held too. For this record DFT relaxed all but the 42 held atoms of the slab's 154 (Al₅₆O₇₀F₂₈), in a periodic cell of 12.58 by 12.58 Å at 120° (1.37 nm²) that is 30 Å high.", "dft": "Plane-wave PAW DFT in our DFT code, with a cutoff of 570 eV (around which the plane waves fade out), the Γ point alone, Gaussian smearing of 0.02 eV and a dipole correction. Each gas is one molecule in a box, at the same cutoff. Structures were converged on r²SCAN+rVV10's own forces, to 0.03 eV/Å unless a doubt says otherwise, by our optimiser, in which a learned potential only chooses the next point. Each energy is then a single point with a search for lower electronic states, magnetic ones included. The values in HSE06-D3(BJ), rev-vdW-DF2, RPBE and ωB97M-V are such single points on r²SCAN+rVV10's structures, and not those methods' own minima or saddles. RPBE has no dispersion term, so can put a state that dispersion binds, as it does a large adsorbed molecule, far too high.", "search": "Each changed surface was searched with the potential PET-MAD-S 1.6, learned from r²SCAN without spin, with D3(BJ) added, in 432 to 672 relaxations from random starts, short hot dynamics, ligands placed anew and hops of anions. Only forms in which every ligand is whole and bonded to the reacting atom, and no other metal atom has moved by over 1.6 Å, were counted. Those counts include a deeper search, from new starts and with more moves of anions, for the starting surface, the surface with 1 SCH₃ on its Al atom and 1 F fewer and the surface without its Al atom and 3 F. The prepared surface stays the start unless DFT puts another form over 0.1 eV lower. A further search began from a form of the state before that DFT had relaxed. The vacancy was also searched without the limit on moves, which found nothing over 0.1 eV below the given form. More starts were then made from these states' forms and their relatives' (with other ligands, or more or fewer, on this slab or a like one), and most were first relaxed and ranked with a second learned potential. Such a start led DFT to the given form of [the starting surface], [the surface with 1 SCH₃ on its Al atom and 1 F fewer] and [the surface without its Al atom and 3 F]. This record's counts and times leave out that ranking, and the starts that weren't kept. Molecules' shapes and spins were searched with the learned potential OrbMol-v2. DFT relaxed the lowest one or few of each, and its own lowest is given. A lower form may exist."}, "known_errors": ["This sort missed our check against the temperatures at which chlorosilanes and TiCl₄ begin to etch fluoride powders, which tests only an order. Over 17 cases, the energy of an atom's whole removal from one flat face in r²SCAN+rVV10 put 28 of 38 like pairs (74%) in the measured order, where the mark was 75% and chance gives 50%. Those cases rest on seven slabs, and no other ligand or sort of surface was tested.", "A search with twice the effort and another seed led DFT to a form of one of the changed surfaces over 0.1 eV lower in 11 of 46 repeated cases (by up to 1.33 eV). Those repeats were made without any deeper search. On halides, slabs with 1.5 to 2.1 times the atoms changed 12 cases' energies by 0.076 eV on average (2.1% of their mean size), and by at most 0.22. VASP, on the same structures and where it found the same total moments, changed 26 cases' energies by 0.035 eV on average (1.3% of their mean size), and by at most 0.18. A finer k-mesh changed 24 cases' energies by 0.007 eV on average (0.2% of their mean size), and by at most 0.08.", "With two or more ligands on the atom, one search alone can miss a far lower form. ", "Molecules and crystals passed our check of the changes between like cases, against measured or tabulated enthalpies, which include the vibrations that these energies lack. r²SCAN+rVV10's mean errors, with their shares of the enthalpies' mean size, were 0.17 eV (5%) for 19 sublimations of halides, 0.10 eV (9%) for 13 gaseous dimers and adducts, 0.31 eV (33%) for 9 gas reactions that each exchange two to four F for Cl (half of it from InF₃ alone) and 0.33 eV (35%) for 4 reactions that form gaseous acetylacetonates. In the first two groups its values mostly lie above the enthalpies. On r²SCAN+rVV10's structures the four shares were 4, 8, 50 and 52% in HSE06-D3(BJ); 11, 10, 39 and 46% in rev-vdW-DF2; 43, 42, 41 and 53% in RPBE; 4, 5, 35 and 24% in ωB97M-V.", "Energies are electronic ones, extrapolated to no smearing, with no zero-point, thermal or entropy terms and no spin–orbit coupling. They hold for this slab and coverage, and the slab's size wasn't varied for this case.", "These are differences between minima. No barrier was calculated, nor any decomposition of the ligands, and each gas is the one written molecule, though some would condense or form larger ones."], "values": [{"quantity": "energy to take up the last ligand from its acid", "definition": "[the starting surface] + CH₃SH → [the surface with 1 SCH₃ on its Al atom and 1 F fewer] + HF", "eV": {"r²SCAN+rVV10": 0.13, "HSE06-D3(BJ)": -0.12, "rev-vdW-DF2": 0.1, "ωB97M-V": 0.11}}, {"quantity": "energy for the atom to leave with its ligands", "definition": "[the surface with 1 SCH₃ on its Al atom and 1 F fewer] → [the surface without its Al atom and 3 F] + AlF₂(SCH₃)", "eV": {"r²SCAN+rVV10": 5.04, "HSE06-D3(BJ)": 5.04, "rev-vdW-DF2": 4.49, "RPBE": 3.14, "ωB97M-V": 4.92}, "agreement": "The 4 methods with dispersion agree on the sign, and span 0.55 eV, or 11% of r²SCAN+rVV10's value. RPBE, without dispersion, has the same sign as r²SCAN+rVV10."}, {"quantity": "energy for the atom to leave as its plain halide", "definition": "[the starting surface] → [the surface without its Al atom and 3 F] + AlF₃", "eV": {"r²SCAN+rVV10": 4.46, "HSE06-D3(BJ)": 4.29, "rev-vdW-DF2": 3.89, "RPBE": 2.86, "ωB97M-V": 4.3}, "agreement": "The 4 methods with dispersion agree on the sign, and span 0.57 eV, or 13% of r²SCAN+rVV10's value. RPBE, without dispersion, has the same sign as r²SCAN+rVV10."}, {"quantity": "energy of the whole removal from this site", "definition": "[the starting surface] + CH₃SH → [the surface without its Al atom and 3 F] + AlF₂(SCH₃) + HF", "eV": {"r²SCAN+rVV10": 5.17, "HSE06-D3(BJ)": 4.92, "rev-vdW-DF2": 4.59, "RPBE": 3.54, "ωB97M-V": 5.03}, "agreement": "The 4 methods with dispersion agree on the sign, and span 0.58 eV, or 11% of r²SCAN+rVV10's value. RPBE, without dispersion, has the same sign as r²SCAN+rVV10."}], "states": {"about": "All of these are r²SCAN+rVV10's, unless a key names another method. An atom's number is its place in the cell, and a bonded neighbour is any atom within about 1.3 times the sum of the covalent radii. A slab's gap and edges are those of the whole thin slab at its k-points, surface states and underside included, so they aren't the material's own. Where a molecule has no bound empty level, its LUMO is a state of its box. The dipole is the whole cell's, and is positive where its positive end is on top. Numbers differ from state to state. Positions are those of the reacting atom, its ligands and their bonded neighbours, or of the atoms around a vacancy, with the vacuum along +z.", "each": [{"state": "the starting surface", "formula": "Al₅₆O₇₀F₂₈", "other_starts_relaxed_by_dft_lie_higher_by_eV": [0.2, 0.27, 0.4, 0.97], "bonded_neighbours_Å": {"Al144": "F136 1.73, F149 1.85, F150 1.91, O127 1.89, O125 1.92, O121 1.93"}, "bonds_that_tie_it_to_the_surface_Å": {"Al144": [1.73, 1.85, 1.89, 1.91, 1.92, 1.93]}, "bader_charges_e": {"Al144": 2.62}, "gap_eV": {"r²SCAN+rVV10": 5.84, "HSE06-D3(BJ)": 6.89}, "band_edges_from_the_vacuum_eV": {"r²SCAN+rVV10": {"highest_filled": -8.89, "lowest_empty": -3.05}, "HSE06-D3(BJ)": {"highest_filled": -9.8, "lowest_empty": -2.9}}, "dipole_e_Å": 0.89, "positions_Å": "O121 10.51 3.51 14.92; O125 9.64 1.13 14.73; O127 12.09 1.51 14.76; F136 9.49 2.67 16.96; Al144 10.77 1.96 16.04; F149 10.54 0.27 16.77; F150 12.40 2.51 16.88"}, {"state": "the surface with 1 SCH₃ on its Al atom and 1 F fewer", "formula": "Al₅₆CH₃SO₇₀F₂₇", "other_starts_relaxed_by_dft_lie_higher_by_eV": [0.08, 0.09, 0.37, 0.59, 1.53, 1.53, 1.58, 1.58], "bonded_neighbours_Å": {"Al144": "F136 1.74, F149 1.88, O125 1.92, O127 1.92, O121 1.96, S154 2.39"}, "bonds_that_tie_it_to_the_surface_Å": {"Al144": [1.74, 1.88, 1.92, 1.92, 1.96]}, "ligands'_bonds_to_metal_atoms_Å": ["SCH₃: S154–Al144 2.39, S154–Al145 2.26"], "rise_from_its_starting_place_Å": 0.05, "bader_charges_e": {"Al144": 2.58, "S154": -0.9, "sum over the ligands": -0.72}, "gap_eV": {"r²SCAN+rVV10": 6.09, "HSE06-D3(BJ)": 7.21}, "band_edges_from_the_vacuum_eV": {"r²SCAN+rVV10": {"highest_filled": -8.44, "lowest_empty": -2.35}, "HSE06-D3(BJ)": {"highest_filled": -9.33, "lowest_empty": -2.12}}, "dipole_e_Å": 1.24, "positions_Å": "O121 10.51 3.51 14.94; O125 9.64 1.13 14.72; O127 12.10 1.51 14.83; F136 9.34 2.61 16.91; Al144 10.71 1.93 16.09; Al145 13.49 2.43 15.48; F149 10.43 0.21 16.79; S154 12.53 2.52 17.53; C155 12.29 4.29 17.93; H156 11.85 4.33 18.92; H157 13.26 4.79 17.94; H158 11.62 4.77 17.22"}, {"state": "CH₃SH", "formula": "CH₄S", "bonded_neighbours_Å": {"H1": "S2 1.34"}, "bader_charges_e": {"H1": -0.06, "S2": 0.02}}, {"state": "HF", "formula": "HF", "bonded_neighbours_Å": {"H1": "F2 0.92"}, "bader_charges_e": {"H1": 0.72, "F2": -0.72}}, {"state": "the surface without its Al atom and 3 F", "formula": "Al₅₅O₇₀F₂₅", "other_starts_relaxed_by_dft_lie_higher_by_eV": [0.55, 0.56, 0.66, 0.76, 0.76, 0.93], "bonded_neighbours_Å": {"O125": "Al143 1.69, Al119 1.81, Al106 1.92", "O127": "Al144 1.74, Al113 1.78, Al106 1.87", "O121": "Al141 1.74, Al117 1.78, Al106 1.86", "Al141": "F147 1.64, F134 1.88, O133 1.74, O121 1.74", "Al143": "O125 1.69, O120 1.70, O129 1.71", "F148": "Al144 1.64", "Al119": "O133 1.77, O125 1.81, O88 1.90, O101 1.94, O98 2.00, F136 1.81", "F136": "Al119 1.81, Al110 1.83"}, "gap_eV": {"r²SCAN+rVV10": 5.66, "HSE06-D3(BJ)": 6.65}, "dipole_e_Å": 0.97, "positions_Å": "Al119 8.04 1.61 13.92; O121 10.47 3.60 14.77; O125 9.54 1.13 14.81; O127 12.18 1.55 14.78; F136 6.96 0.37 14.67; Al141 8.96 3.99 15.53; Al143 9.84 -0.53 15.00; F148 13.44 2.67 17.14"}, {"state": "AlF₂(SCH₃)", "formula": "AlCH₃SF₂", "bonded_neighbours_Å": {"Al1": "F3 1.64, F2 1.64, S4 2.14"}, "bader_charges_e": {"Al1": 2.49, "F2": -0.88, "F3": -0.88, "S4": -0.81}, "homo_lumo_gap_eV": {"r²SCAN+rVV10": 5.18, "HSE06-D3(BJ)": 5.7}, "positions_Å": "Al1 7.18 7.48 7.92; F2 7.87 7.62 6.44; F3 6.06 6.31 8.16; S4 7.73 8.81 9.51; C5 9.02 9.82 8.66; H6 8.69 10.13 7.67; H7 9.95 9.26 8.59; H8 9.17 10.70 9.28"}, {"state": "AlF₃", "formula": "AlF₃", "bonded_neighbours_Å": {"Al1": "F4 1.63, F3 1.63, F2 1.63"}, "bader_charges_e": {"Al1": 2.6, "F4": -0.87}}]}, "run_times": ["r²SCAN+rVV10 relaxation in our DFT code, with the learned potential PET-MAD choosing the steps, 30 runs (150 to 158 atoms): 70 to 509 s each on 16 vCPUs (AMD EPYC, AMD EPYC 9755, Intel Xeon, Intel Xeon 6975P-C).", "r²SCAN+rVV10 single point in our DFT code, with a search for lower electronic states, 29 runs (150 to 158 atoms): 54 to 229 s each on 16 vCPUs (AMD EPYC, AMD EPYC 9755, Intel Xeon, Intel Xeon 6975P-C).", "search for low forms with the learned potential PET-MAD and D3(BJ), 9 runs (150 to 158 atoms): 812 to 7,473 s each on 16 vCPUs (AMD EPYC, Intel Xeon).", "search for low forms with the learned potential PET-MAD and D3(BJ), 2 runs (154 atoms): 2,964 to 3,187 s each on 32 vCPUs (AMD EPYC, Intel Xeon).", "rev-vdW-DF2 single point in our DFT code, with a search for lower electronic states, 4 runs (150 to 158 atoms): 95 to 115 s each on 16 vCPUs (AMD EPYC 9755).", "RPBE single point in our DFT code, with a search for lower electronic states, 4 runs (150 to 158 atoms): 62 to 136 s each on 16 vCPUs (AMD EPYC 9755).", "HSE06-D3(BJ) single point in our DFT code, with a search for lower electronic states, 4 runs (150 to 158 atoms): 13 to 21 s each on one H100.", "ωB97M-V single point in our DFT code, with a search for lower electronic states, 4 runs (150 to 158 atoms): 32 to 36 s each on one H100.", "search for a molecule's low forms with the learned potential OrbMol-v2, 4 runs (2 to 8 atoms): 11 to 26 s each on 8 vCPUs (AMD EPYC).", "r²SCAN+rVV10 relaxation of a molecule in our DFT code, with the learned potential OrbMol-v2 choosing the steps, 4 runs (2 to 8 atoms): 12 to 30 s each on 16 vCPUs (AMD EPYC).", "r²SCAN+rVV10 single point of a molecule in our DFT code, with a search for lower electronic states, 4 runs (2 to 8 atoms): 29 to 41 s each on 8 vCPUs (AMD EPYC).", "rev-vdW-DF2 single point of a molecule in our DFT code, with a search for lower electronic states, 4 runs (2 to 8 atoms): 18 to 44 s each on 8 vCPUs (AMD EPYC).", "RPBE single point of a molecule in our DFT code, with a search for lower electronic states, 4 runs (2 to 8 atoms): 9 to 27 s each on 8 vCPUs (AMD EPYC).", "HSE06-D3(BJ) single point of a molecule in our DFT code, with a search for lower electronic states, 4 runs (2 to 8 atoms): 19 to 56 s each on 8 vCPUs (AMD EPYC).", "ωB97M-V single point of a molecule in our DFT code, with a search for lower electronic states, 3 runs (2 to 6 atoms): 63 to 85 s each on 8 vCPUs (AMD EPYC).", "a run of our DFT code that needed more memory (8 atoms): 38 s on 8 vCPUs (AMD EPYC).", "ωB97M-V single point of a molecule in our DFT code, with a search for lower electronic states (8 atoms): 141 s on 16 vCPUs (AMD EPYC)."]}